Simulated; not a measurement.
{"formula": "Ca3La", "space_group": "P4/nmm", "property": "magnetic ground state among collinear orders", "method": {"name": "r²SCAN", "program": "dft", "known_error": "On metals with no moment on V to Ni or in an f shell in our tests, it told rightly whether a magnet has a net moment or is an antiferromagnet in 4 of 7, gave moments to 7 of 18 that have no magnetic order, and made weak magnets' moments several times too large. Its competing phases and elements may have used any of our builds. Put on one zero, their energies agreed within 0.13 meV per atom in nine of ten, but about one magnetic run in fifty ended in another state."}, "notes": ["The moments are spins alone, and a site's is that within a sphere whose radius is about 0.4 of its atom's shortest bond.", "A label such as Ca2 counts that element's sites, in the structure's order.", "r²SCAN can give a metal moments that are too large, or that the real one lacks, and can choose the wrong order."], "caution": "Some of these results are doubtful; see the notes after them.", "values": {"magnetic_order": "antiferromagnetic", "kind_of_order_is_decided_in_this_method": true, "net_moment_μB_per_formula_unit": 0.0, "site_moments_μB": {"Ca2": [0.06, -0.06], "La": [0.05, -0.05]}}, "structure": {"origin_choice": 2, "cell": {"a": 3.871, "c": 22.45}, "sites": [["Ca", "2c", 0.25, 0.25, 0.0632], ["Ca", "2c", 0.25, 0.25, 0.3181], ["Ca", "2c", 0.25, 0.25, 0.8104], ["La", "2c", 0.25, 0.25, 0.5557]], "relaxed_in": "r²SCAN", "starting_structure": "a calculated one from the Alexandria database"}, "ground_state": {"method": "r²SCAN", "program": "dft", "energy_above_hull_meV_per_atom": 9}, "notes_on_the_results": {"notes": ["By their coarse meshes of k-points, the list's energies can be several meV off.", "Learned potentials relaxed some other structures of this formula and put them higher, and DFT didn't calculate them, so one may still be lower.", "Spins are opposed in half of the La–La pairs at 3.71 Å and in half at 3.87 Å. The spins form (100) layers 1.9 Å apart, two up and two down.", "This is the lowest state found from seven collinear starts. The list's distances and energies, per La, are from rougher runs with fewer k-points, on the structure relaxed from parallel spins. With the two compared states relaxed and with the full k-points, this state lies 24 meV per La below parallel spins.", "In its magnetic order, a distortion shifts atoms by up to 0.01 Å, which is averaged out in the structure that is given."]}}